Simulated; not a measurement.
{"formula": "Fe3Pd2Pt", "space_group": "Cmmm", "property": "electric field gradients and quadrupole couplings", "method": {"name": "r²SCAN", "program": "our DFT code", "known_error": "These runs use our DFT code's usual PAW data, as the ground state did."}, "notes": ["The gradients are for atoms at rest. Vzz is the tensor's principal value of largest size. A coupling is the size of eQVzz/h, for the isotope's tabulated quadrupole moment Q (Stone, IAEA, INDC(NDS)-0833, 2021). A site's number counts its element's sites in the structure's order.", "Spin–orbit coupling is left out, which can move the gradients at and beside Pt. In our tests it moved some heavy elements' by next to nothing, and Bi's in Bi₂Se₃ by over half.", "We haven't compared a gradient at Pt with measurement, so the known error doesn't cover it.", "The gradients are those of the magnetic state, whose order, uneven filling of the orbitals or slight distortion can give a site a gradient or an asymmetry that the structure's symmetry forbids. Where it makes a site's atoms differ, the largest is given. An NQR line leaves out the hyperfine field of that order, which would split it.", "The remaining notes are on the crystal's structure and ground state.", "r²SCAN puts the magnetic metals Cr, Fe and Co too low in energy beside many of their compounds, so one that has been made can seem unstable, most of all where that element is among its competing phases.", "r²SCAN can give a metal moments that are too large, or that the real one lacks, and can choose the wrong order."], "caution": "Some of these results are doubtful; see the notes after them.", "values": {"sites": {"Fe1": {"Vzz_1e21_V_per_m2": 3.44, "asymmetry": 0.62}, "Fe2": {"Vzz_1e21_V_per_m2": 3.18, "asymmetry": 0.34}, "Pd": {"Vzz_1e21_V_per_m2": 3.45, "asymmetry": 0.08, "isotope": "105Pd", "quadrupole_coupling_size_MHz": 55.0, "highest_NQR_line_MHz": 16.5}, "Pt": {"Vzz_1e21_V_per_m2": 4.24, "asymmetry": 0.24, "Vzz_axis": "along c"}}}, "structure": {"cell": {"a": 3.846, "b": 11.532, "c": 3.723}, "sites": [["Fe", "2a", 0, 0, 0], ["Fe", "4i", 0, 0.3342, 0], ["Pd", "4j", 0, 0.1678, 0.5], ["Pt", "2c", 0.5, 0, 0.5]], "relaxed_in": "r²SCAN", "starting_structure": "a calculated one from the Alexandria database"}, "ground_state": {"method": "r²SCAN", "program": "our DFT code", "energy_above_hull_meV_per_atom": 9, "magnetic_order": "ferromagnetic"}, "notes_on_the_results": {"notes": ["By Löwdin's projections in our DFT code, Pt's d orbitals hold 9.09 electrons, and dxy + dx²−y² − (dxz + dyz)/2 − dz² is −0.01, with z along the axis of Vzz. These counts move charge from anions to cations, so they compare only between sites with like neighbours, and to about 0.03 electron. A positive imbalance makes Vzz more positive, but uneven p orbitals, which aren't counted, often outweigh it.", "The gradient at Pd and Pt is what is left of large parts that cancel. In our repeats of gradients over 0.3 × 10²¹ V/m² that passed our other checks, our DFT code's and VASP's sizes differed by over a quarter at 3 of 36 sites of Pd.", "At Fe1, Fe2 and Pd, a coarser mesh of k-points may change the gradient by up to a quarter, or by 0.04 × 10²¹ V/m² where it is small."]}, "run_times": {"this_property": ["Our DFT code, r²SCAN single point with electric field gradients (6 atoms, 4,500 k-points, spin-polarised): 77 s on 16 vCPUs (Intel Xeon).", "Our DFT code, r²SCAN single point with electric field gradients on a coarser k-mesh as a check (6 atoms, 2,304 k-points, spin-polarised): 92 s on 4 vCPUs (Intel Xeon).", "Our DFT code, r²SCAN single point (6 atoms, 972 k-points, spin-polarised): 1.8 min on 4 vCPUs (AMD EPYC).", "Together these used 34 vCPU-minutes."]}}